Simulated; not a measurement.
{"formula": "CsUNbO6", "space_group": "P2_1/c", "property": "effective masses", "method": {"name": "r²SCAN without spin–orbit coupling or phonons, as the bare bands' conductivity masses, averaged over each edge's carriers at 300 K", "program": "The DFT code and BoltzTraP2 26.3.1"}, "notes": ["A carrier's mass is the harmonic mean over directions.", "The distance to the next band is the least at one k-point, among the states within 0.1 eV of the edge.", "A density-of-states mass gives the effective density of states at 300 K, and can lie under the conductivity mass where a band isn't parabolic.", "Values are capped at 50 mₑ. A heavier mass is only rough, and the interpolation's noise can make it far too light.", "In reality an actinide's 5f bands are much changed by spin–orbit coupling and by correlation, which are left out, so the figures for any edge that is made of them are only a rough guide.", "Coordinates of k are in the reciprocal axes of the conventional cell.", "The remaining notes are on the crystal's structure and ground state.", "Where empty 5f levels set the gap, that in r²SCAN can be far narrower than a hybrid functional's, and we haven't tested it against measurement.", "With spin–orbit coupling a gap in r²SCAN is usually too narrow, so it needn't be nearer the real one than the gap without."], "caution": "Some of these results are doubtful; see the notes after them.", "values": {"electron_mass_mₑ": 32, "electron_masses_by_direction_mₑ": {"along b": 18, "along c": 27, "normal to the bc plane": "over 50"}, "electron_density_of_states_mass_mₑ": 23, "effective_density_of_conduction_states_at_300_K_per_cm3": 2.7e+21, "conduction_bottom_at": "zone-boundary point k = (0.5, 0, 0)", "distance_to_the_next_conduction_band_eV": 0.0, "hole_mass_mₑ": 11, "hole_masses_by_direction_mₑ": {"along a": 5.6, "along b": 15, "normal to the ab plane": "over 50"}, "hole_density_of_states_mass_mₑ": 12, "effective_density_of_valence_states_at_300_K_per_cm3": 1e+21, "valence_top_at": "Γ", "distance_to_the_next_valence_band_eV": 0.0}, "structure": {"cell": {"a": 7.577, "b": 8.729, "c": 10.703, "beta": 104.61}, "sites": [["Cs", "4e", 0.0384, 0.2262, 0.3585], ["U", "4e", 0.4872, 0.0177, 0.1784], ["Nb", "4e", 0.3865, 0.6504, 0.9444], ["O", "4e", 0.1515, 0.6329, 0.9288], ["O", "4e", 0.2469, 0.0604, 0.1262], ["O", "4e", 0.2723, 0.0222, 0.7676], ["O", "4e", 0.425, 0.7126, 0.7795], ["O", "4e", 0.4655, 0.0585, 0.3895], ["O", "4e", 0.4646, 0.6473, 0.5052]], "relaxed_in": "r²SCAN", "starting_structure": "a measured one from the Crystallography Open Database"}, "ground_state": {"method": "r²SCAN", "program": "dft", "energy_above_hull_meV_per_atom": 0, "magnetic_order": "none"}, "notes_on_the_results": {"notes": ["The conduction band comes within 0.02 eV of its bottom at Γ too.", "Electrons, whose edge lies at the zone-boundary point k = (0.5, 0, 0): 18.1 mₑ along b, 27.0 along c and over 1200 normal to the bc plane, with a harmonic mean of 32.2. Their band comes within 0.02 eV of that edge at Γ, where the gap counts as direct. Their density-of-states mass, with all bands and valleys, is 22.8 mₑ. Two bands meet at the edge, to within 5 meV.", "Holes, whose edge lies at Γ: 5.61 mₑ along a, 14.7 along b and 66 normal to the ab plane, with a harmonic mean of 11.5. Their density-of-states mass, with all bands and valleys, is 11.7 mₑ. Two bands meet at the edge, to within 5 meV.", "The remaining notes are on the crystal's structure and ground state.", "The ground state's band edges weren't searched for again with spin–orbit coupling, so its gap with that may be too wide."], "on_the_method": {"known_error": "We have no test on bands as narrow as its electrons' and holes', whose masses depend strongly on the functional, and whose real carriers often hop as small polarons."}}, "run_times": {"this_property": ["r²SCAN single point with band energies, 5 runs (36 atoms, 18 k-points): from 17 s (bands at 26 k-points) to 1.9 min (bands at 320 k-points) on 16 vCPUs (AMD EPYC), summing to 4.8 min.", "BoltzTraP2, band interpolation and Boltzmann transport (36 atoms, 20 bands, 213 irreducible k-points): 5 s on 4 vCPUs (AMD EPYC).", "Together these used 77 vCPU-minutes."]}}